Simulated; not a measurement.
{"subject": "Diffusion of As along the coincidence interface of Ir(111) with Ti-terminated TiN(111)", "series": ["Solutes and the host's own atoms diffusing along the coincidence interface of Ir(111) with Ti-terminated TiN(111), in which the moving element changes", "Diffusion of As along interfaces of Ir (fcc), in which the liner or cap changes"], "method": "Plane-wave PAW r²SCAN, at a cutoff of 570 eV, with no spin–orbit coupling, zero-point energy, tunnelling or entropy. The periodic cell has 187 sites and one defect, 10.9 Å from its images. Its size is fixed, as are the atoms at its second interface, 13.4 Å away through the Ir and 9.4 Å on the other side. The perfect crystal's cell has 108 sites, and meshes that are about as dense. A learned potential proposed the defect's forms and the hops between them, some of several atoms at once, from 4.5 Å into the Ir, where heights are negative, to 1.0 Å beyond the interface. The guest wasn't tried on the sites of the TiN or inside that, where it may lie lower. An optimiser of ours then relaxed on r²SCAN's forces the forms that might be lowest, and the forms and saddles of the lowest routes, aiming at 0.03 eV/Å, on 4 k-points and with a Gaussian smearing of 0.25 eV. Those runs had no spin. It passed by those of the host's hops that the potential, corrected by the case's DFT results, put about 0.3 eV or more under their route's top. For some lesser hop it found only a path that stays under the route's top, and no saddle. Hops in which atoms pass from site to site in a ring round the cell were left out. Each relaxed hop was traced from end to end, in steps that move no atom by more than about 1 Å, so a short one may have no points but its ends and its top. No frequencies were calculated. Each energy is a single point on 25 k-points, with a search for lower electronic states, extrapolated from a smearing of 0.15 eV. There the program solves a few k-points and interpolates to the rest, and the search's trials take a coarser mesh. The other methods are such single points on r²SCAN's deciding structures, on 25 k-points, scaled to their own volume of Ir: PBEsol (480 eV, lengths × 0.9959) and RPBE (480 eV, lengths × 1.011). Lengths, charges and moments are r²SCAN's. A route is a chain of hops that carries As on without end, at least partly along the named direction, and its migration barrier is its highest point over that defect's lowest form. A guest and its vacancy or extra atom travel together, within about half the cell's width, so routes on which they part are left out. Each activation energy counts from the lowest state in its own cell, so where the interface binds the mover it can have a higher one than the crystal and still carry more. An activation energy adds the cost of forming that defect from the lowest state of As in the same cell, with the host's atoms taken from or given to the perfect crystal.", "known_errors": "In random cases without a gap, a second search, twice as hard and on another potential, changed the easiest direction's value by 0.03 eV on average (2% of the mean value), and by over 0.1 eV in 4 of 32, and the other direction's by 0.02 eV on average (1% of the mean value), and by over 0.1 eV in 3 of 32. In tests, mostly of metals' grain boundaries, a new search in a cell of about twice the area changed the easiest direction's value by 0.15 eV on average (8% of the mean value), and by over 0.1 eV in 7 of 12, and the other direction's by 0.13 eV on average (6% of the mean value), and by over 0.1 eV in 3 of 11. One ordered boundary or interface at 0 K isn't a real one, which is more disordered and has many routes.", "lab_check": "This sort missed its lab check, of activation energies along wires' interfaces. Differences between liners or caps were off by 0.39 eV, or 128% of their measured size. Real liners and caps are often amorphous, and ours are crystals.", "clean_interface": {"method": "r²SCAN", "surface_cells_of_wire_and_partner": [16, 13], "angle_between_their_shortest_lattice_vectors_deg": 13.9, "wire_strain_percent": 0, "partner_principal_strains_percent": [0.8, 0.8], "wire_thickness_A": 13.4, "partner_thickness_A": 9.4, "wire_atoms_in_a_full_layer": 16, "wire_atoms_added_at_the_interface": 0, "wires_outer_layers": [{"atoms": 16, "spacing_from_the_partners_first_layer_A": 2.2}], "pairs_across_the_interface": {"Ir-N": {"shortest_A": 3.36}, "Ir-Ti": {"shortest_A": 2.41, "within_3.61_A": {"pairs_per_nm2": 46.9, "mean_A": 2.88}}}, "work_of_separation_J_m2": 5.85, "work_of_parting_one_layer_within_the_wire_J_m2": 3.65, "found_by": "learned potentials' searches over translations and the number of the wire's atoms, with the lowest forms relaxed in r²SCAN. The orientation and termination were chosen, and the interface was kept sharp."}, "doubts": ["Some of these results are doubtful; see the notes after them."], "in_the_perfect_crystal": [{"defect": "As on a site", "searched": {"PET-MAD": {"starts": 5, "forms": 1}, "r²SCAN": {"forms": 1}}, "forms": [{"form": "A", "As": {"neighbours_A": {"Ir": [2.73, 2.73, 2.73, 2.73, 2.73, 2.73, 2.73, 2.74, 2.74, 2.74, 2.74, 2.74]}, "next_atom_beyond_those_A": 3.83, "Voronoi_volume_A3": 14.5, "from_the_nearest_Ir_site_A": 0.01, "Bader_charge_e": 0.35}, "over_the_lowest_form_eV": {"r²SCAN": 0.0}}], "lowest_form_over_the_lowest_state_of_As_here_eV": {"r²SCAN": 0.0, "PBEsol": 0.0, "RPBE": 0.0}}, {"defect": "As in place of Ir, with one Ir vacancy", "searched": {"PET-MAD": {"starts": 20, "forms": 4, "paths": 8}, "r²SCAN": {"forms": 1, "paths": 2}}, "forms": [{"form": "A", "As": {"neighbours_A": {"Ir": [2.5, 2.5, 2.5, 2.5]}, "next_atom_beyond_those_A": 2.78, "Voronoi_volume_A3": 16.5, "from_the_nearest_Ir_site_A": 0.54, "Bader_charge_e": 0.37}, "emptiest_Ir_site_before_it_was_emptied": {"neighbours_A": {"Ir": [2.72, 2.72, 2.72, 2.72, 2.72, 2.72, 2.72, 2.72, 2.72, 2.72, 2.72, 2.72]}, "next_atom_beyond_those_A": 3.84, "Voronoi_volume_A3": 14.2}, "nearest_atom_to_that_site_now_A": 2.18, "As_to_that_A": 2.18, "over_the_lowest_form_eV": {"r²SCAN": 0.0}}], "lowest_form_over_the_lowest_state_of_As_here_eV": {"r²SCAN": 1.03, "PBEsol": 1.32, "RPBE": 1.02}, "main_hops": [{"hop": 1, "between_forms": ["A", "A"], "atoms_that_move_A": [["As", 1.64]], "As_at_the_top": {"neighbours_A": {"Ir": [2.39, 2.39, 2.39, 2.39]}, "next_atom_beyond_those_A": 2.93, "Voronoi_volume_A3": 17.3, "Bader_charge_e": 0.47}, "top_over_its_two_ends_eV": {"r²SCAN": [0.01, 0.01]}, "top_over_the_lowest_form_eV": {"r²SCAN": 0.01}}, {"hop": 2, "between_forms": ["A", "A"], "atoms_that_move_A": [["Ir", 2.71]], "Ir_at_the_top": {"neighbours_A": {"As": [2.32], "Ir": [2.51, 2.52, 2.7, 2.71, 2.72]}, "next_atom_beyond_those_A": 3.32, "Voronoi_volume_A3": 17.9, "Bader_charge_e": -0.0}, "top_over_its_two_ends_eV": {"r²SCAN": [1.95, 1.95]}, "top_over_the_lowest_form_eV": {"r²SCAN": 1.95}}], "lowest_route_in_any_direction": {"hops_in_a_repeat": 4, "repeat_A": 2.72, "highest_hop": 2, "migration_barrier_eV": {"r²SCAN": 1.95, "PBEsol": 2.11, "RPBE": 1.87}}}, {"defect": "As as an interstitial, or on a site beside an interstitial Ir atom", "not_calculated": "The learned potential put this defect's forms, and any routes that it found, over 1 eV above another's."}], "at_the_interface": [{"defect": "As on a site", "searched": {"PET-MAD": {"starts": 28, "forms": 12}, "r²SCAN": {"forms": 2}}, "forms": [{"form": "A", "As": {"height_A": -1.43, "neighbours_A": {"Ir": [2.47, 2.55, 2.56, 2.71, 2.73, 2.74, 2.77, 2.79, 2.84], "Ti": [2.48]}, "next_atom_beyond_those_A": 3.64, "Voronoi_volume_A3": 14.4, "from_the_nearest_Ir_site_A": 0.22, "Bader_charge_e": 0.03}, "over_the_lowest_form_eV": {"r²SCAN": 0.0}}], "lowest_form_over_the_lowest_state_of_As_here_eV": {"r²SCAN": 0.0, "PBEsol": 0.0, "RPBE": 0.0}}, {"defect": "As in place of Ir, with one Ir vacancy", "searched": {"PET-MAD": {"starts": 292, "forms": 266, "paths": 854}, "r²SCAN": {"forms": 33, "paths": 21, "further_tops_looked_at": 7}}, "forms": [{"form": "A", "As": {"height_A": -1.23, "neighbours_A": {"Ir": [2.42, 2.45, 2.58, 2.61], "Ti": [2.5]}, "next_atom_beyond_those_A": 2.97, "Voronoi_volume_A3": 16.5, "from_the_nearest_Ir_site_A": 0.61, "Bader_charge_e": -0.12}, "emptiest_Ir_site_before_it_was_emptied": {"height_A": -1.22, "neighbours_A": {"Ti": [2.41], "Ir": [2.67, 2.67, 2.67, 2.69, 2.69, 2.7, 2.72, 2.73, 2.74]}, "next_atom_beyond_those_A": 3.47, "Voronoi_volume_A3": 14.5}, "nearest_atom_to_that_site_now_A": 2.09, "As_to_that_A": 2.09, "over_the_lowest_form_eV": {"r²SCAN": 0.0}}, {"form": "B", "As": {"height_A": -1.2, "neighbours_A": {"Ir": [2.62, 2.65, 2.66, 2.67, 2.68, 2.68, 2.86, 2.91, 2.94], "Ti": [2.82, 2.9, 2.91]}, "next_atom_beyond_those_A": 3.47, "Voronoi_volume_A3": 14.9, "from_the_nearest_Ir_site_A": 0.17, "Bader_charge_e": -0.12}, "emptiest_Ir_site_before_it_was_emptied": {"height_A": -1.22, "neighbours_A": {"Ti": [2.41], "Ir": [2.67, 2.67, 2.67, 2.69, 2.69, 2.7, 2.72, 2.73, 2.74]}, "next_atom_beyond_those_A": 3.47, "Voronoi_volume_A3": 14.5}, "nearest_atom_to_that_site_now_A": 2.14, "As_to_that_A": 4.77, "over_the_lowest_form_eV": {"r²SCAN": 1.03}}, {"form": "C", "As": {"height_A": -0.92, "neighbours_A": {"Ir": [2.4, 2.45, 2.6], "Ti": [2.5, 2.69, 2.89]}, "next_atom_beyond_those_A": 3.13, "Voronoi_volume_A3": 18.0, "from_the_nearest_Ir_site_A": 1.34, "Bader_charge_e": -0.37}, "emptiest_Ir_site_before_it_was_emptied": {"height_A": -1.09, "neighbours_A": {"Ti": [2.52, 2.83], "Ir": [2.65, 2.7, 2.71, 2.73, 2.75, 2.76, 2.76, 2.79, 2.82]}, "next_atom_beyond_those_A": 3.17, "Voronoi_volume_A3": 14.7}, "nearest_atom_to_that_site_now_A": 1.39, "As_to_that_A": 1.39, "over_the_lowest_form_eV": {"r²SCAN": 1.16}}], "lowest_form_over_the_lowest_state_of_As_here_eV": {"r²SCAN": 0.74, "PBEsol": 0.91, "RPBE": 0.71}, "main_hops": [{"hop": 1, "between_forms": ["one that isn't listed", "one that isn't listed"], "atoms_that_move_A": [["Ir", 2.78], ["As", 1.72]], "As_at_the_top": {"height_A": -0.93, "neighbours_A": {"Ir": [2.37, 2.51, 2.51, 2.63, 2.67, 2.86, 3.02, 3.04], "Ti": [2.57, 2.62]}, "next_atom_beyond_those_A": 3.21, "Voronoi_volume_A3": 14.2, "Bader_charge_e": -0.17}, "top_over_the_lowest_form_eV": {"r²SCAN": 2.53}}, {"hop": 2, "between_forms": ["C", "B"], "atoms_that_move_A": [["Ir", 2.82], ["Ir", 2.65], ["As", 1.42]], "As_at_the_top": {"height_A": -1.19, "neighbours_A": {"Ir": [2.41, 2.41, 2.5, 2.52, 2.56, 2.58], "Ti": [2.71, 2.84]}, "next_atom_beyond_those_A": 3.05, "Voronoi_volume_A3": 13.8, "Bader_charge_e": -0.01}, "top_over_its_two_ends_eV": {"r²SCAN": [1.47, 1.6]}, "top_over_the_lowest_form_eV": {"r²SCAN": 2.63}}], "lowest_route_along_[-101]": {"hops_in_a_repeat": 27, "repeat_A": {"[-101]": 5.44, "[1-21]": 9.42}, "highest_hop": 2, "migration_barrier_eV": {"r²SCAN": 2.63, "PBEsol": 2.95, "RPBE": 2.51}}, "lowest_route_along_[1-21]": {"hops_in_a_repeat": 27, "repeat_A": {"[-101]": 5.44, "[1-21]": 9.42}, "highest_hop": 2, "migration_barrier_eV": {"r²SCAN": 2.63, "PBEsol": 2.95, "RPBE": 2.51}}}, {"defect": "As as an interstitial, or on a site beside an interstitial Ir atom", "not_calculated": "The learned potential put this defect's forms, and any routes that it found, over 1 eV above another's."}], "result": {"in the perfect crystal": {"carried_in_r²SCAN_by": "As in place of Ir, with one Ir vacancy", "activation_energy_eV": {"r²SCAN": 2.98, "PBEsol": 3.43, "RPBE": 2.88}}, "along [-101]": {"carried_in_r²SCAN_by": "As in place of Ir, with one Ir vacancy", "activation_energy_eV": {"r²SCAN": 3.37, "PBEsol": 3.86, "RPBE": 3.22}}, "along [1-21]": {"carried_in_r²SCAN_by": "As in place of Ir, with one Ir vacancy", "activation_energy_eV": {"r²SCAN": 3.37, "PBEsol": 3.86, "RPBE": 3.22}}, "segregation_energy_eV_negative_if_bound": {"r²SCAN": -0.66, "PBEsol": -0.69, "RPBE": -0.59}, "easiest_top_over_the_lowest_state_in_the_perfect_crystal_eV": {"r²SCAN": 2.71, "PBEsol": 3.17, "RPBE": 2.63}, "easiest_direction_less_the_perfect_crystal_eV": {"r²SCAN": 0.39, "PBEsol": 0.43, "RPBE": 0.34}, "agreement": "The methods agree on the sign. In r²SCAN, PBEsol and RPBE the activation energy is higher along the interface. They span 0.09 eV, or 21% of the largest.", "with_the_segregation_energy_counted": {"about": "That difference plus the segregation energy is the change in the activation energy of the flux of As, while it's dilute and in equilibrium with the perfect crystal. A strongly bound one soon fills its sites, and then gains less.", "easiest_direction_less_the_perfect_crystal_eV": {"r²SCAN": -0.27, "PBEsol": -0.26, "RPBE": -0.26}, "agreement": "The methods agree on the sign. In r²SCAN, PBEsol and RPBE that flux has a lower activation energy along the interface. They span 0.01 eV, or 4% of the largest."}, "log10_rates": {"about": "The common logarithm of (kT/h) exp(−E/kT), per second, with that activation energy as E. The prefactor is assumed, and entropies and correlation are left out, so it may be off by a few powers of ten.", "at_100_C": {"easiest direction": {"r²SCAN": -32.6, "PBEsol": -39.2, "RPBE": -30.6, "spread": 8.6}, "perfect crystal": {"r²SCAN": -27.4, "PBEsol": -33.4, "RPBE": -26.0, "spread": 7.4}}, "at_400_C": {"easiest direction": {"r²SCAN": -12.1, "PBEsol": -15.8, "RPBE": -11.0, "spread": 4.8}, "perfect crystal": {"r²SCAN": -9.2, "PBEsol": -12.5, "RPBE": -8.4, "spread": 4.1}}}}, "structures": {"of": "As in place of Ir, with one Ir vacancy, at the interface, relaxed in r²SCAN", "cell_A": [[10.8748, 0.0, 0.0], [-5.4374, 9.4178, 0.0], [5.4374, -3.1393, 22.7769]], "interface_at_z_A": 11.39, "symbols": "N N N N N N N N N N N N N Ti Ti Ti Ti Ti Ti Ti Ti Ti Ti Ti Ti Ti Ir Ir Ir Ir Ir Ir Ir Ir Ir Ir Ir Ir Ir Ir Ir Ir Ti Ti Ti Ti Ti Ti Ti Ti Ti Ti Ti Ti Ti N N N N N N N N N N N N N Ti Ti Ti Ti Ti Ti Ti Ti Ti Ti Ti Ti Ti N N N N N N N N N N N N N Ti Ti Ti Ti Ti Ti Ti Ti Ti Ti Ti Ti Ti Ir Ir Ir Ir Ir Ir Ir Ir Ir Ir Ir Ir Ir Ir Ir Ir Ir Ir Ir Ir Ir Ir Ir Ir Ir Ir Ir Ir Ir Ir Ir Ir Ir Ir Ir Ir Ir Ir Ir Ir Ir Ir Ir Ir Ir Ir Ir Ir Ir Ir Ir Ir Ir Ir Ir Ir Ir Ir Ir Ir Ir Ir Ir Ir Ir Ir Ir Ir Ir Ir Ir Ir Ir Ir Ir Ir Ir Ir As", "lowest_form_A": [[10.06, 3.41, 18.51], [12.15, 1.18, 18.54], [2.07, 4.09, 18.52], [14.24, -1.0, 18.51], [4.22, 1.89, 18.58], [4.96, 4.81, 18.58], [-0.0, 6.28, 18.48], [6.3, -0.26, 18.52], [7.12, 2.71, 18.58], [7.94, 5.58, 18.52], [8.32, -2.42, 18.51], [9.21, 0.51, 18.54], [11.26, -1.7, 18.54], [8.82, 2.23, 19.69], [10.87, -0.0, 19.68], [11.68, 2.86, 19.7], [12.95, -2.13, 19.7], [2.96, 0.66, 19.69], [3.66, 3.53, 19.69], [9.62, 5.13, 19.69], [5.07, -1.48, 19.69], [5.98, 1.4, 19.69], [6.66, 4.48, 19.69], [1.62, 5.77, 19.69], [8.0, -0.73, 19.7], [4.53, 6.53, 19.69], [-0.0, 6.28, 21.84], [4.01, -0.76, 21.88], [2.68, 1.65, 21.89], [1.41, 3.98, 21.88], [2.77, 6.32, 21.88], [6.72, -0.77, 21.88], [5.36, 1.6, 22.01], [4.14, 3.97, 22.01], [5.53, 6.27, 21.89], [9.54, -0.8, 21.83], [8.1, 1.49, 21.89], [6.81, 3.85, 22.01], [8.18, 6.21, 21.88], [12.23, -0.75, 21.83], [10.84, 1.55, 21.83], [9.53, 3.86, 21.88], [7.5, 7.16, 12.49], [9.62, 4.92, 12.52], [4.88, -1.44, 12.35], [0.9, 2.85, 12.5], [1.78, 5.8, 12.32], [7.93, -0.68, 12.5], [2.88, 0.69, 12.49], [3.8, 3.64, 12.48], [4.62, 6.54, 12.47], [10.88, -0.01, 12.51], [5.79, 1.46, 12.5], [6.68, 4.28, 12.5], [8.78, 2.11, 12.49], [-1.68, 6.7, 13.6], [0.46, 4.58, 13.58], [1.23, 7.48, 13.53], [2.55, 2.39, 13.67], [3.34, 5.32, 13.62], [9.6, -1.2, 13.64], [4.58, 0.22, 13.64], [5.42, 3.12, 13.7], [6.25, 5.99, 13.67], [12.54, -0.54, 13.64], [7.5, 0.98, 13.68], [8.35, 3.82, 13.68], [10.47, 1.68, 13.65], [7.94, 5.53, 14.85], [10.04, 3.36, 14.86], [0.02, 6.27, 14.76], [12.14, 1.18, 14.87], [2.09, 4.1, 14.82], [2.9, 7.0, 14.81], [3.34, -1.0, 14.83], [4.18, 1.92, 14.86], [5.0, 4.82, 14.85], [11.27, -1.71, 14.87], [6.26, -0.26, 14.82], [7.1, 2.65, 14.86], [9.2, 0.48, 14.87], [9.63, 5.07, 16.07], [11.72, 2.89, 16.08], [1.66, 5.79, 16.05], [2.94, 0.7, 16.09], [3.76, 3.61, 16.1], [4.57, 6.51, 16.09], [5.02, -1.47, 16.05], [5.85, 1.43, 16.1], [6.68, 4.34, 16.11], [12.96, -2.19, 16.08], [7.93, -0.73, 16.07], [8.79, 2.18, 16.1], [10.87, -0.01, 16.09], [8.36, 3.87, 17.34], [10.47, 1.69, 17.31], [0.42, 4.59, 17.32], [12.54, -0.51, 17.31], [2.51, 2.39, 17.33], [3.33, 5.3, 17.33], [9.2, 6.74, 17.32], [4.61, 0.22, 17.33], [5.43, 3.14, 17.38], [6.25, 6.04, 17.33], [6.68, -1.93, 17.32], [7.54, 0.97, 17.33], [9.6, -1.21, 17.31], [-4.08, 8.67, 1.39], [-0.02, 1.57, 1.4], [-1.4, 3.94, 1.41], [-2.72, 6.34, 1.41], [-1.34, 8.68, 1.41], [2.7, 1.58, 1.38], [1.32, 3.91, 1.41], [0.0, 6.29, 1.44], [1.4, 8.62, 1.4], [5.46, 1.58, 1.37], [4.07, 3.91, 1.37], [2.74, 6.25, 1.41], [4.1, 8.63, 1.39], [8.16, 1.57, 1.37], [6.78, 3.96, 1.37], [5.44, 6.3, 1.38], [-2.71, 7.88, 3.61], [1.36, 0.82, 3.62], [-0.02, 3.15, 3.61], [-1.37, 5.52, 3.61], [0.01, 7.88, 3.62], [4.09, 0.82, 3.61], [2.72, 3.16, 3.6], [1.36, 5.5, 3.62], [2.73, 7.85, 3.61], [6.8, 0.8, 3.6], [5.44, 3.16, 3.6], [4.09, 5.5, 3.6], [5.44, 7.86, 3.61], [9.51, 0.8, 3.61], [8.14, 3.15, 3.61], [6.8, 5.51, 3.6], [-1.36, 7.1, 5.82], [2.72, 0.03, 5.82], [1.36, 2.38, 5.83], [-0.0, 4.73, 5.82], [1.37, 7.08, 5.82], [5.46, 0.02, 5.84], [4.08, 2.37, 5.83], [2.72, 4.72, 5.83], [4.08, 7.09, 5.83], [8.17, 0.02, 5.83], [6.8, 2.38, 5.83], [5.43, 4.73, 5.83], [6.79, 7.1, 5.82], [10.88, 0.04, 5.82], [9.52, 2.38, 5.82], [8.15, 4.75, 5.83], [0.02, 6.29, 8.01], [4.09, -0.7, 8.03], [2.73, 1.61, 8.05], [1.34, 3.96, 8.07], [2.73, 6.27, 8.03], [6.82, -0.76, 8.07], [5.46, 1.6, 8.06], [4.07, 3.94, 8.05], [5.44, 6.3, 8.05], [9.54, -0.76, 8.04], [8.15, 1.61, 8.05], [6.78, 3.96, 8.04], [8.15, 6.36, 8.02], [12.25, -0.73, 8.04], [10.86, 1.61, 8.06], [9.5, 3.99, 8.03], [4.11, 0.85, 10.32], [2.67, 3.17, 10.29], [4.04, 5.46, 10.29], [2.86, 7.8, 10.29], [6.86, 0.81, 10.34], [5.45, 3.16, 10.35], [6.8, 5.58, 10.32], [5.51, 7.9, 10.36], [9.54, 0.79, 10.35], [8.15, 3.24, 10.32], [-1.39, 5.59, 10.21], [-2.68, 7.97, 10.28], [1.35, 0.86, 10.35], [-0.06, 3.21, 10.3], [0.48, 7.37, 10.16]], "top_of_the_easiest_route_A": [[10.06, 3.41, 18.51], [12.15, 1.18, 18.54], [2.07, 4.09, 18.52], [14.24, -1.0, 18.51], [4.22, 1.89, 18.58], [4.96, 4.81, 18.58], [-0.0, 6.28, 18.48], [6.3, -0.26, 18.52], [7.12, 2.71, 18.58], [7.94, 5.58, 18.52], [8.32, -2.42, 18.51], [9.21, 0.51, 18.54], [11.26, -1.7, 18.54], [8.82, 2.23, 19.69], [10.87, -0.0, 19.68], [11.68, 2.86, 19.7], [12.95, -2.13, 19.7], [2.96, 0.66, 19.69], [3.66, 3.53, 19.69], [9.62, 5.13, 19.69], [5.07, -1.48, 19.69], [5.98, 1.4, 19.69], [6.66, 4.48, 19.69], [1.62, 5.77, 19.69], [8.0, -0.73, 19.7], [4.53, 6.53, 19.69], [-0.0, 6.28, 21.84], [4.01, -0.76, 21.88], [2.68, 1.65, 21.89], [1.41, 3.98, 21.88], [2.77, 6.32, 21.88], [6.72, -0.77, 21.88], [5.36, 1.6, 22.01], [4.14, 3.97, 22.01], [5.53, 6.27, 21.89], [9.54, -0.8, 21.83], [8.1, 1.49, 21.89], [6.81, 3.85, 22.01], [8.18, 6.21, 21.88], [12.23, -0.75, 21.83], [10.84, 1.55, 21.83], [9.53, 3.86, 21.88], [7.45, 7.22, 12.55], [9.5, 4.97, 12.49], [4.9, -1.48, 12.4], [0.88, 2.88, 12.48], [1.58, 5.83, 12.4], [7.86, -0.74, 12.44], [2.9, 0.71, 12.44], [3.72, 3.66, 12.47], [4.53, 6.53, 12.54], [10.85, -0.04, 12.51], [5.81, 1.44, 12.49], [6.64, 4.37, 12.51], [8.77, 2.09, 12.49], [-1.72, 6.72, 13.63], [0.38, 4.58, 13.6], [1.2, 7.5, 13.65], [2.51, 2.41, 13.66], [3.28, 5.34, 13.65], [9.58, -1.19, 13.67], [4.57, 0.23, 13.59], [5.39, 3.14, 13.63], [6.22, 6.02, 13.69], [12.52, -0.48, 13.67], [7.49, 0.96, 13.66], [8.31, 3.82, 13.68], [10.46, 1.69, 13.64], [7.91, 5.54, 14.88], [10.02, 3.37, 14.84], [-0.04, 6.27, 14.81], [12.12, 1.2, 14.86], [2.06, 4.12, 14.84], [2.88, 7.01, 14.86], [3.33, -0.96, 14.85], [4.16, 1.93, 14.84], [4.99, 4.81, 14.88], [11.26, -1.7, 14.9], [6.24, -0.24, 14.82], [7.08, 2.66, 14.86], [9.17, 0.48, 14.86], [9.61, 5.06, 16.08], [11.7, 2.9, 16.08], [1.64, 5.8, 16.07], [2.92, 0.71, 16.09], [3.74, 3.61, 16.1], [4.56, 6.52, 16.1], [5.0, -1.46, 16.07], [5.84, 1.45, 16.1], [6.66, 4.34, 16.11], [12.95, -2.18, 16.09], [7.92, -0.72, 16.08], [8.77, 2.18, 16.09], [10.85, 0.0, 16.1], [8.35, 3.87, 17.33], [10.46, 1.69, 17.31], [0.42, 4.58, 17.32], [12.54, -0.5, 17.31], [2.5, 2.39, 17.32], [3.32, 5.3, 17.34], [9.19, 6.75, 17.33], [4.61, 0.23, 17.33], [5.43, 3.13, 17.37], [6.24, 6.04, 17.34], [6.68, -1.93, 17.32], [7.54, 0.97, 17.33], [9.6, -1.2, 17.32], [-4.06, 8.66, 1.38], [-0.0, 1.56, 1.38], [-1.38, 3.92, 1.41], [-2.7, 6.32, 1.4], [-1.32, 8.67, 1.4], [2.72, 1.57, 1.37], [1.34, 3.9, 1.4], [0.02, 6.28, 1.45], [1.42, 8.61, 1.4], [5.48, 1.57, 1.37], [4.09, 3.9, 1.37], [2.76, 6.24, 1.4], [4.12, 8.62, 1.38], [8.18, 1.55, 1.38], [6.81, 3.94, 1.37], [5.47, 6.29, 1.37], [-2.67, 7.87, 3.61], [1.39, 0.79, 3.6], [0.01, 3.13, 3.6], [-1.34, 5.5, 3.62], [0.06, 7.86, 3.61], [4.12, 0.8, 3.61], [2.75, 3.13, 3.59], [1.41, 5.48, 3.6], [2.78, 7.84, 3.6], [6.84, 0.79, 3.61], [5.47, 3.14, 3.59], [4.13, 5.48, 3.59], [5.48, 7.84, 3.6], [9.55, 0.77, 3.6], [8.17, 3.13, 3.61], [6.83, 5.49, 3.6], [-1.29, 7.09, 5.8], [2.77, 0.01, 5.82], [1.38, 2.35, 5.8], [0.04, 4.7, 5.79], [1.44, 7.07, 5.79], [5.5, 0.02, 5.82], [4.11, 2.36, 5.83], [2.76, 4.7, 5.8], [4.14, 7.06, 5.83], [8.22, 0.0, 5.83], [6.84, 2.36, 5.84], [5.48, 4.71, 5.83], [6.86, 7.07, 5.82], [10.92, -0.01, 5.82], [9.55, 2.35, 5.81], [8.2, 4.72, 5.82], [0.08, 6.33, 7.93], [4.16, -0.75, 8.0], [2.72, 1.58, 8.01], [1.36, 3.9, 8.0], [2.75, 6.25, 8.03], [6.84, -0.76, 8.01], [5.43, 1.58, 8.1], [4.07, 3.95, 8.0], [5.51, 6.29, 8.03], [9.55, -0.83, 8.07], [8.19, 1.57, 8.06], [6.84, 3.95, 8.03], [8.26, 6.31, 8.02], [12.32, -0.78, 8.05], [10.9, 1.54, 8.04], [9.56, 3.95, 8.0], [2.26, 4.7, 10.36], [0.66, 7.48, 10.27], [3.63, 2.15, 10.45], [4.89, 5.16, 10.44], [3.24, 7.35, 10.43], [7.02, 0.58, 10.35], [7.48, 5.76, 10.54], [5.82, 7.77, 10.44], [9.64, 0.66, 10.37], [8.3, 3.25, 10.31], [-0.91, 5.49, 10.17], [-2.26, 8.18, 10.4], [1.4, 0.76, 10.27], [0.03, 3.05, 10.24], [5.91, 2.89, 10.19]]}, "notes_on_the_results": {"doubts": ["For As in place of Ir, with one Ir vacancy, at the interface: the host can rebuild around it into a structure that is 0.54 eV lower in r²SCAN, at the relaxations' settings. That was set aside, so its forms here are only metastable, and a route through rebuilt ones might have a lower top."]}, "run_times": ["search for forms and paths on the learned potential PET-MAD, 16 runs (107 to 187 atoms): 2 to 2,613 s each on 8 vCPUs (AMD EPYC, Intel Xeon).", "search for forms and paths on the learned potential PET-MAD, 2 runs (186 to 188 atoms): 11,894 to 12,248 s each on 16 vCPUs (AMD EPYC).", "force constants on the learned potential PET-MAD, from which DFT's optimiser starts, 16 runs (186 to 187 atoms): 57 to 363 s each on 8 vCPUs (AMD EPYC, Intel Xeon).", "r²SCAN relaxations of forms, paths and saddles in the DFT code, 18 runs (186 to 187 atoms): 17 to 303 s each on one H100.", "r²SCAN single point, with a search for lower electronic states, in the DFT code, 10 runs (107 to 187 atoms): 45 to 110 s each on one H100.", "PBEsol stresses of the perfect crystal, for its lattice, in the DFT code (1 atoms): 5 s on 16 vCPUs (AMD EPYC).", "PBEsol single point, with a search for lower electronic states, in the DFT code, 6 runs (107 to 187 atoms): 24 to 47 s each on one H100.", "RPBE stresses of the perfect crystal, for its lattice, in the DFT code (1 atoms): 5 s on 16 vCPUs (AMD EPYC).", "RPBE single point, with a search for lower electronic states, in the DFT code, 6 runs (107 to 187 atoms): 27 to 48 s each on one H100.", "r²SCAN single point, with a search for lower electronic states, in the DFT code, 2 runs (108 to 187 atoms): 49 to 126 s each on one H200.", "PBEsol single point, with a search for lower electronic states, in the DFT code, 2 runs (108 to 187 atoms): 20 to 70 s each on one H200.", "RPBE single point, with a search for lower electronic states, in the DFT code, 2 runs (108 to 187 atoms): 27 to 78 s each on one H200.", "r²SCAN relaxations of forms, paths and saddles in the DFT code, 4 runs (107 to 108 atoms): 446 to 1,678 s each on 8 vCPUs (AMD EPYC 9755)."]}